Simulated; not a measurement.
{"formula": "C12H12N4NiO4", "space_group": "Fddd", "property": "Bader charges", "method": {"name": "r²SCAN+rVV10, with Bader's analysis of the density", "program": "our DFT code", "known_error": "In our tests on over 100 crystals, our DFT code's and VASP's mean charges of an element differed by 0.01 e in the median, and by about 0.3 e at most, in perchlorates, where our DFT code's match a calculation with all the electrons."}, "notes": ["Sites are numbered by element in the order of the structure's list, and are given only where an element's atoms differ by 0.05 e or more.", "A Bader charge is not an oxidation state: in a salt it's usually smaller, and in an alloy it also counts how the atoms share the space.", "Our own script averages the atoms' charges, and gives any maximum of the density on a bond between two like atoms of a non-metal or metalloid to those atoms.", "The remaining notes are on the crystal's structure and ground state.", "Without a U, the gap in r²SCAN+rVV10 of a compound with moments on an open d shell can be several times too narrow.", "r²SCAN+rVV10 can choose the wrong magnetic order, or give one to a crystal that really has none."], "values": {"mean_charges_e": {"Ni": 1.31, "C": 0.54, "O": -1.24, "N": -1.33, "H": 0.21}, "charges_of_unlike_sites_e": {"C1": 1.72, "C2": 0.54, "C3": -0.02, "C4": 0.51, "H1": 0.08, "H2": 0.48, "H3": 0.06}, "mean_basin_volumes_Å3": {"Ni": 9.1, "C": 9.3, "O": 15.4, "N": 15.7, "H": 5.3}}, "structure": {"origin_choice": 2, "cell": {"a": 5.409, "b": 16.546, "c": 29.26}, "sites": [["Ni", "8a", 0.125, 0.125, 0.125], ["C", "16f", 0.125, 0.5782, 0.125], ["C", "16g", 0.125, 0.125, 0.2918], ["C", "32h", 0.0279, 0.0601, 0.2663], ["C", "32h", 0.034, 0.0626, 0.2194], ["O", "32h", 0.0814, 0.2935, 0.8754], ["N", "16g", 0.125, 0.125, 0.0549], ["N", "16g", 0.125, 0.125, 0.3377], ["H", "32h", 0.0339, 0.262, 0.4495], ["H", "32h", 0.0825, 0.0739, 0.3551], ["H", "32h", 0.045, 0.2573, 0.5335]], "relaxed_in": "r²SCAN+rVV10", "starting_structure": "a measured one from the Crystallography Open Database"}, "ground_state": {"method": "r²SCAN+rVV10", "program": "our DFT code", "energy_above_hull_meV_per_atom": 154, "magnetic_order": "antiferromagnetic"}, "notes_on_the_results": {"notes": ["The basins leave out 6% of the cell, where the density is under 0.001 electrons per bohr³."]}, "run_times": {"this_property": ["Our DFT code, r²SCAN+rVV10 single point with Bader charges (132 atoms, 60 k-points, spin-polarised): 7.7 min on 16 vCPUs (AMD EPYC)."]}}